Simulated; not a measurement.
{"formula": "NaCl", "space_group": "Fm-3m", "property": "an insulator's quasiparticle gap, as photoemission measures it", "method": {"name": "a repeat of G₀W₀, starting from the crystal as relaxed in r²SCAN", "program": "VASP 6.6.1", "settings": {"start": "r²SCAN"}, "as_run": ["G₀W₀ was repeated only on a coarser k-mesh and with the smaller bases, with no estimate of the repeat's own error. The corrections for finer meshes and for the largest basis are our DFT code's in both results, and are unchecked."], "by_quantity": ["band gap, least direct gap: G₀W₀ from r²SCAN"], "the_first_calculation_in_general": "One step of many-body perturbation theory corrects a starting functional's band edges for screened exchange and correlation. Excitons, phonons and spin–orbit coupling, which usually lower absorption edges, are left out. Started from r²SCAN it averaged 0.1 eV above 24 simple solids' measured gaps, and started from HSE06 0.3, scattering by 0.2. From r²SCAN, shallow filled d levels left gaps too narrow, by 1.4 eV in CuCl and 0.5 in ZnO, probably partly because our basis is incomplete. Our DFT code calculates the quasiparticle levels. Our own scripts extrapolate them in plane waves and k-points, interpolate the corrections onto the crystal's denser bands, and for heavy atoms may estimate spin–orbit coupling from its effect in r²SCAN."}, "notes": ["VASP repeated G₀W₀ from r²SCAN on the ground state's structure, with its own PAW files, on 64 k-points. VASP also repeated the runs that extrapolate the basis, up to a cutoff of 400 eV in the screening, on a coarse mesh. The corrections for finer meshes and higher cutoffs are our DFT code's."], "caution": "Some of these results are doubtful; see the notes after them.", "structure": {"cell": {"a": 5.606}, "sites": [["Na", "4a", 0, 0, 0], ["Cl", "4b", 0.5, 0.5, 0.5]], "relaxed_in": "r²SCAN", "starting_structure": "a measured one from the Crystallography Open Database"}, "values": {"band_gap_by_G₀W₀_from_r²SCAN_in_eV": 8.71, "least_direct_gap_by_G₀W₀_from_r²SCAN_in_eV": 8.71, "excess_of_the_least_direct_gap_over_the_band_gap_by_G₀W₀_from_r²SCAN_in_eV": 0}, "notes_on_the_results": {"notes": ["Band gap by G₀W₀: 8.71 eV with VASP's runs in place of those of our DFT code, against 8.62 from our DFT code alone.", "G₀W₀ was repeated only on a coarser k-mesh and with the smaller bases, with no estimate of the repeat's own error. The corrections for finer meshes and for the largest basis are our DFT code's in both results, and are unchecked."]}, "run_times": {"this_calculation": ["VASP, G₀W₀@r²SCAN quasiparticle energies with their ground state, 4 runs (2 atoms): from 23 s (2×2×2 k-mesh, 112 bands, 100 eV screening cutoff) to 65 s (2×2×2 k-mesh, 800 bands, 400 eV screening cutoff) on 16 vCPUs (AMD EPYC), summing to 2.8 min."]}}